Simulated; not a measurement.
{"material": "α-FeSi₂ on GaP(110)", "family": "semiconductors under one contact", "design": {"semiconductor": "GaP", "face": "(110)", "contact": "alpha-FeSi2"}, "name": "α-FeSi₂ on GaP(110)", "semiconductor": "GaP", "semiconductor_face": "(110)", "contact": "alpha-FeSi2", "contact_structure": "tetragonal", "contact_space_group": "P4/mmm", "spin": "none, so any magnetic order is left out", "terminating_element": null, "segregated_element": null, "method": "Periodic cells of alternating semiconductor and contact, each with two interfaces and its own orientation of the contact, which takes the strain. The learned potential PET-MAD chose each cell's endings and arrangement. Our DFT code then relaxed all but the semiconductor's middle in r²SCAN (PAW, 480 eV). A barrier joins r²SCAN's Fermi level to the bulk's HSE06 band edges through the electrostatic potential in that middle, with spin–orbit coupling in the valence edge. It and the interface energy are means of the cell's two interfaces. The interface energy is against the bulk semiconductor and the strained contact, whose strain energy is the learned potential's, at the chemical potentials given, which are in the middle of any range that is left free, and against the pure element for any added atoms. That with no reservoir has each cell at the potentials that favour it least, of those that the two crystals allow. A relaxation has settled once its forces are under 0.12 eV/Å and the next step promises under 0.03 eV, or once they are under 0.35 eV/Å and two steps have gained under 0.03 eV.", "check_against_measurements": {"summary": "The calculated electron barriers were compared with 84 published values, for cleanly laid metals and a few silicides on 16 semiconductors, and their difference between two semiconductors under one contact was 0.42 eV off (root mean square), or 0.38 eV without two partly finished cases. Diamond, SiC, GaN and ZnO were then set aside, as their barriers had been 0.6 to 1.2 eV off in separate checks of changing the contact, and on the other eleven it was 0.30 eV off, against 0.58 eV for predicting none, with barriers that were 0.16 eV too low on average, and nearly 0.4 eV on ZnS, ZnTe and CdTe. The difference between two contacts on one III–V crystal was worse than predicting none, and so was that between two nitrides or other such compounds on Si or Ge. On Ge, counting a later comparison, six of the seven contacts that were calculated under 0.35 eV measure 0.49 to 0.60. The ordered alloys, InAs, GaSb, AlSb, AlP, BP, BAs, BeTe, CdSe, the polar faces of CdS, compound contacts on any of these but Si and Ge, hole barriers, interface energies and the effect of changing the face are unchecked.", "properties": {"electron barrier": {"bar": "missed, with an error in a change of 0.42 eV, against a bar of 0.40 and 1.50 for predicting no change, once two partly finished cases are counted", "least_change_taken_as_resolved": "0.45 eV"}}, "failed": {"a barrier's change between two contacts on one III–V crystal": "an error in a change of 0.22 eV, against a bar of 0.40 and 0.17 for predicting no change", "a barrier's change between two nitrides or other such compounds on Si or Ge": "an error in a change of 0.36 eV, against a bar of 0.40 and 0.26 for predicting no change"}}, "notes": ["every interface is clean and at 0 K; the search lets the outer 3 to 4 Å of each crystal mix, which for a reactive metal can take up most or all of the contact, as that may be only 11 Å thick", "the search is short and can miss the lowest arrangement, and the barriers have no image lowering or band bending", "the k-mesh is shifted to leave out the zone's centre, so states at a band's very edge aren't sampled; a negative barrier means that the Fermi level lies in the band, and its size is rough", "VASP supplied the band edges' small steps from the k-mesh to the true extrema, and the spin–orbit shift"], "electron_barrier_eV": 1.11, "hole_barrier_eV": 1.12, "hse06_band_gap_eV": 2.23, "interface_energy_J_per_m2": 1.87, "interface_energy_with_no_reservoir_J_per_m2": 2.24, "values_are": "means over the cells", "cells_without_a_result": 0, "barrier_standard_error_eV": 0.14, "barrier_standard_error_is": "from these cells' scatter", "chemical_potentials_against_the_elements_eV": {"Ga": -0.53, "P": -0.53, "Fe": -0.32, "Si": -0.16}, "cells": [{"contact_face": "(001)", "contact_strains_percent": [1.5, -4.3], "area_angstrom2": 84.0, "formula": "Fe49Ga60P63Si72", "electron_barrier_eV": 1.05, "hole_barrier_eV": 1.19, "interface_energy_J_per_m2": 1.94, "k_mesh": [4, 4, 1], "largest_force_eV_per_angstrom": 0.072, "relaxation_settled": true, "thickest_mixed_layer_angstrom": 0.6, "contact_atoms": 121, "contact_atoms_over_3.6_angstrom_from_the_semiconductors": 76, "structure_from_the_learned_potential": {"lattice_angstrom": [[7.707, 0.0, 0.0], [0.0, 10.9, 0.0], [-2.183, -2.137, 45.933]], "species": ["Si", "Si", "Si", "Si", "Si", "Si", "Si", "Si", "Si", "Si", "Si", "Si", "Fe", "Fe", "Fe", "Fe", "Fe", "Fe", "Fe", "Fe", "Fe", "Fe", "Fe", "Fe", "P", "P", "P", "P", "P", "Ga", "Ga", "Ga", "Fe", "Ga", "P", "Ga", "Ga", "Ga", "Ga", "P", "P", "P", "P", "P", "Ga", "Ga", "P", "P", "Ga", "Ga", "Ga", "Ga", "Ga", "Ga", "P", "P", "P", "P", "Ga", "P", "Ga", "P", "Ga", "P", "Ga", "P", "Ga", "P", "Ga", "P", "Ga", "P", "Ga", "P", "Ga", "P", "Ga", "P", "Ga", "P", "Ga", "P", "Ga", "P", "Ga", "P", "Ga", "P", "Ga", "P", "Ga", "P", "Ga", "P", "Ga", "P", "Ga", "P", "Ga", "P", "Ga", "P", "Ga", "P", "Ga", "P", "Ga", "P", "Ga", "P", "Ga", "P", "Ga", "P", "P", "P", "P", "P", "Ga", "Ga", "Ga", "Ga", "Ga", "Ga", "P", "P", "Ga", "Ga", "P", "P", "P", "P", "P", "P", "Ga", "Ga", "Ga", "Ga", "Ga", "Ga", "Ga", "Ga", "P", "P", "P", "P", "P", "P", "Fe", "Fe", "Fe", "Fe", "Fe", "Fe", "Fe", "Fe", "Fe", "Fe", "Fe", "Fe", "Si", "Si", "Si", "Si", "Si", "Si", "Si", "Si", "Si", "Si", "Si", "Si", "Si", "Si", "Si", "Si", "Si", "Si", "Si", "Si", "Si", "Si", "Si", "Si", "Fe", "Fe", "Fe", "Fe", "Fe", "Fe", "Fe", "Fe", "Fe", "Fe", "Fe", "Fe", "Si", "Si", "Si", "Si", "Si", "Si", "Si", "Si", "Si", "Si", "Si", "Si", "Si", "Si", "Si", "Si", "Si", "Si", "Si", "Si", "Si", "Si", "Si", "Si", "Fe", "Fe", "Fe", "Fe", "Fe", "Fe", "Fe", "Fe", "Fe", "Fe", "Fe", "Fe", "Si", "Si", "Si", "Si", "Si", "Si", "Si", "Si", "Si", "Si", "Si", "Si"], "cartesian_positions_angstrom": [[0.324, 1.853, -16.807], [4.073, 1.866, -16.776], [6.036, 10.844, -16.711], [6.041, 3.715, -16.693], [2.208, 3.658, -16.687], [2.206, 10.868, -16.659], [6.017, 7.243, -16.623], [0.24, 9.009, -16.628], [2.178, 7.243, -16.608], [4.099, 9.039, -16.6], [0.255, 5.514, -16.594], [4.096, 5.488, -16.565], [6.061, 1.852, -15.585], [0.258, 10.951, -15.514], [4.138, 10.994, -15.456], [0.293, 3.616, -15.413], [6.021, 9.032, -15.333], [2.164, 9.041, -15.331], [2.162, 1.84, -15.334], [6.019, 5.447, -15.266], [4.105, 3.582, -15.279], [2.18, 5.443, -15.178], [0.245, 7.246, -15.071], [4.085, 7.238, -15.056], [0.072, 1.726, -14.177], [4.522, 1.749, -14.043], [2.188, 3.534, -14.028], [6.003, 7.379, -13.84], [2.158, 7.352, -13.827], [0.22, 9.52, -13.756], [4.044, 9.52, -13.74], [0.107, 5.292, -13.649], [6.239, 3.177, -13.592], [4.273, 5.24, -13.54], [7.59, 4.201, -11.628], [1.959, 3.136, -11.625], [2.059, 7.983, -11.481], [5.546, 2.726, -11.468], [5.915, 8.011, -11.475], [0.134, 9.334, -11.462], [3.976, 9.323, -11.447], [3.893, 4.386, -11.368], [1.974, 1.446, -9.852], [5.795, 1.333, -9.655], [0.074, 10.942, -9.728], [3.857, 10.9, -9.688], [1.893, 6.732, -9.532], [5.804, 6.802, -9.499], [7.647, 5.407, -9.56], [3.868, 5.525, -9.387], [1.947, 2.674, -7.77], [5.793, 2.678, -7.681], [1.901, 8.205, -7.693], [5.808, 8.263, -7.675], [0.024, 9.62, -7.739], [3.833, 9.564, -7.731], [0.014, 4.014, -7.693], [3.869, 4.027, -7.627], [0.015, 0.011, -5.766], [5.792, 6.83, -5.794], [0.005, 5.444, -5.781], [5.781, 1.335, -5.765], [3.844, -0.004, -5.775], [1.924, 6.818, -5.787], [3.86, 5.463, -5.751], [1.933, 1.364, -5.804], [1.927, 2.725, -3.854], [0.0, 9.538, -3.854], [1.927, 8.175, -3.854], [0.0, 4.088, -3.854], [5.781, 2.725, -3.854], [3.854, 9.538, -3.854], [5.781, 8.175, -3.854], [3.854, 4.088, -3.854], [3.854, 5.45, -1.927], [1.927, 1.362, -1.927], [3.854, 0.0, -1.927], [1.927, 6.812, -1.927], [0.0, 5.45, -1.927], [5.781, 1.362, -1.927], [0.0, 0.0, -1.927], [5.781, 6.812, -1.927], [5.781, 8.175, 0.0], [3.854, 4.088, 0.0], [5.781, 2.725, 0.0], [3.854, 9.538, 0.0], [1.927, 8.175, 0.0], [0.0, 4.088, 0.0], [1.927, 2.725, 0.0], [0.0, 9.538, 0.0], [0.0, 0.0, 1.927], [5.781, 6.812, 1.927], [0.0, 5.45, 1.927], [5.781, 1.362, 1.927], [3.854, 0.0, 1.927], [1.927, 6.812, 1.927], [3.854, 5.45, 1.927], [1.927, 1.362, 1.927], [1.927, 2.725, 3.854], [0.0, 9.538, 3.854], [1.927, 8.175, 3.854], [0.0, 4.088, 3.854], [5.781, 2.725, 3.854], [3.854, 9.538, 3.854], [5.781, 8.175, 3.854], [3.854, 4.088, 3.854], [3.851, 5.445, 5.765], [1.923, 1.345, 5.789], [3.85, 0.006, 5.772], [1.924, 6.824, 5.79], [-0.002, 5.445, 5.765], [5.776, 1.345, 5.79], [-0.004, 0.006, 5.772], [5.778, 6.824, 5.79], [3.848, 3.979, 7.638], [-0.006, 3.979, 7.638], [7.701, 9.622, 7.754], [3.847, 9.622, 7.753], [1.921, 8.269, 7.664], [5.774, 8.269, 7.664], [1.921, 2.632, 7.763], [5.775, 2.632, 7.763], [3.843, 5.487, 9.381], [7.697, 5.487, 9.381], [1.917, 6.763, 9.439], [5.771, 6.763, 9.439], [7.698, 10.896, 9.783], [3.845, 10.895, 9.783], [5.771, 1.371, 9.844], [1.918, 1.371, 9.844], [3.846, 4.33, 11.374], [7.7, 4.33, 11.374], [7.7, 9.205, 11.472], [3.846, 9.205, 11.472], [1.919, 7.877, 11.461], [5.773, 7.877, 11.461], [5.772, 3.022, 11.555], [1.918, 3.022, 11.555], [-0.004, 5.153, 13.524], [3.85, 5.153, 13.524], [-0.008, 9.292, 13.766], [3.846, 9.292, 13.766], [1.919, 7.142, 13.808], [5.773, 7.142, 13.808], [5.775, 3.216, 13.947], [1.921, 3.216, 13.947], [-0.005, 1.213, 13.992], [3.849, 1.214, 13.992], [3.846, 6.957, 15.066], [7.7, 6.957, 15.066], [1.919, 5.134, 15.184], [5.773, 5.134, 15.184], [3.847, 3.307, 15.196], [-0.007, 3.307, 15.196], [1.92, 1.553, 15.322], [5.774, 1.553, 15.322], [1.918, 8.744, 15.347], [5.772, 8.744, 15.347], [-0.006, 10.652, 15.563], [3.847, 10.652, 15.563], [3.847, 5.174, 16.534], [-0.006, 5.174, 16.534], [1.921, 6.932, 16.602], [5.775, 6.932, 16.602], [1.922, 3.366, 16.639], [-0.007, 8.695, 16.639], [3.847, 8.695, 16.639], [5.776, 3.366, 16.639], [1.921, 10.581, 16.701], [5.775, 10.581, 16.7], [3.849, 1.603, 16.72], [-0.005, 1.603, 16.72], [1.925, 6.947, 18.968], [5.779, 6.947, 18.968], [3.852, 8.748, 18.985], [1.924, 10.59, 19.014], [-0.002, 8.748, 18.985], [5.778, 10.59, 19.014], [3.851, 1.533, 19.029], [1.924, 3.338, 18.99], [-0.003, 1.534, 19.029], [5.778, 3.338, 18.99], [3.851, 5.147, 18.938], [-0.002, 5.147, 18.937], [1.925, 8.762, 20.392], [5.778, 8.762, 20.392], [3.852, 10.588, 20.392], [1.925, 1.52, 20.412], [-0.002, 10.588, 20.392], [5.778, 1.52, 20.413], [3.851, 3.342, 20.398], [1.924, 5.146, 20.366], [-0.002, 3.343, 20.399], [5.778, 5.146, 20.366], [3.851, 6.948, 20.388], [-0.002, 6.948, 20.388], [1.925, 6.951, 21.785], [5.779, 6.951, 21.784], [3.852, 8.768, 21.784], [1.926, 10.588, 21.783], [-0.002, 8.767, 21.782], [5.778, 10.588, 21.783], [3.852, 1.518, 21.789], [1.925, 3.346, 21.789], [-0.002, 1.518, 21.787], [5.779, 3.346, 21.788], [3.851, 5.15, 21.786], [-0.002, 5.15, 21.788], [1.927, 6.94, 24.127], [5.781, 6.94, 24.125], [3.856, 8.758, 24.123], [1.932, 10.585, 24.115], [0.002, 8.752, 24.119], [5.781, 10.584, 24.116], [3.856, 1.514, 24.121], [1.928, 3.334, 24.124], [0.002, 1.518, 24.117], [5.781, 3.333, 24.122], [3.854, 5.135, 24.124], [0.001, 5.136, 24.129], [1.928, 8.759, 25.511], [5.784, 8.758, 25.511], [3.856, 10.591, 25.51], [1.927, 1.518, 25.506], [0.005, 10.588, 25.486], [5.784, 1.52, 25.504], [3.853, 3.33, 25.526], [1.925, 5.133, 25.536], [0.002, 3.329, 25.537], [5.782, 5.133, 25.526], [3.853, 6.94, 25.522], [0.001, 6.943, 25.535], [1.924, 6.939, 26.952], [5.782, 6.934, 26.941], [3.852, 8.752, 26.904], [1.92, 10.599, 26.863], [0.007, 8.768, 26.921], [5.796, 10.597, 26.848], [3.851, 1.532, 26.909], [1.924, 3.331, 26.965], [0.006, 1.515, 26.902], [5.783, 3.338, 26.953], [3.851, 5.132, 26.942], [0.001, 5.131, 26.951]]}, "structure_relaxed_in_r2scan": {"lattice_angstrom": [[7.707, 0.0, 0.0], [0.0, 10.9, 0.0], [-2.18, -2.122, 46.001]], "species": ["Si", "Si", "Si", "Si", "Si", "Si", "Si", "Si", "Si", "Si", "Si", "Si", "Fe", "Fe", "Fe", "Fe", "Fe", "Fe", "Fe", "Fe", "Fe", "Fe", "Fe", "Fe", "P", "P", "P", "P", "P", "Ga", "Ga", "Ga", "Fe", "Ga", "P", "Ga", "Ga", "Ga", "Ga", "P", "P", "P", "P", "P", "Ga", "Ga", "P", "P", "Ga", "Ga", "Ga", "Ga", "Ga", "Ga", "P", "P", "P", "P", "Ga", "P", "Ga", "P", "Ga", "P", "Ga", "P", "Ga", "P", "Ga", "P", "Ga", "P", "Ga", "P", "Ga", "P", "Ga", "P", "Ga", "P", "Ga", "P", "Ga", "P", "Ga", "P", "Ga", "P", "Ga", "P", "Ga", "P", "Ga", "P", "Ga", "P", "Ga", "P", "Ga", "P", "Ga", "P", "Ga", "P", "Ga", "P", "Ga", "P", "Ga", "P", "Ga", "P", "Ga", "P", "P", "P", "P", "P", "Ga", "Ga", "Ga", "Ga", "Ga", "Ga", "P", "P", "Ga", "Ga", "P", "P", "P", "P", "P", "P", "Ga", "Ga", "Ga", "Ga", "Ga", "Ga", "Ga", "Ga", "P", "P", "P", "P", "P", "P", "Fe", "Fe", "Fe", "Fe", "Fe", "Fe", "Fe", "Fe", "Fe", "Fe", "Fe", "Fe", "Si", "Si", "Si", "Si", "Si", "Si", "Si", "Si", "Si", "Si", "Si", "Si", "Si", "Si", "Si", "Si", "Si", "Si", "Si", "Si", "Si", "Si", "Si", "Si", "Fe", "Fe", "Fe", "Fe", "Fe", "Fe", "Fe", "Fe", "Fe", "Fe", "Fe", "Fe", "Si", "Si", "Si", "Si", "Si", "Si", "Si", "Si", "Si", "Si", "Si", "Si", "Si", "Si", "Si", "Si", "Si", "Si", "Si", "Si", "Si", "Si", "Si", "Si", "Fe", "Fe", "Fe", "Fe", "Fe", "Fe", "Fe", "Fe", "Fe", "Fe", "Fe", "Fe", "Si", "Si", "Si", "Si", "Si", "Si", "Si", "Si", "Si", "Si", "Si", "Si"], "cartesian_positions_angstrom": [[0.32, 1.848, -16.827], [4.08, 1.867, -16.797], [6.031, 10.853, -16.713], [6.03, 3.701, -16.742], [2.194, 3.646, -16.695], [2.198, 10.853, -16.675], [6.017, 7.257, -16.639], [0.238, 9.021, -16.638], [2.177, 7.258, -16.64], [4.097, 9.049, -16.609], [0.263, 5.513, -16.614], [4.082, 5.495, -16.59], [6.063, 1.874, -15.596], [0.259, 10.965, -15.522], [4.121, 11.008, -15.465], [0.267, 3.596, -15.418], [6.022, 9.038, -15.339], [2.162, 9.033, -15.337], [2.158, 1.834, -15.359], [6.021, 5.435, -15.343], [4.12, 3.564, -15.291], [2.182, 5.443, -15.231], [0.241, 7.24, -15.063], [4.084, 7.232, -15.048], [0.028, 1.707, -14.155], [4.531, 1.739, -14.047], [2.17, 3.542, -14.074], [6.001, 7.377, -13.864], [2.157, 7.33, -13.845], [0.214, 9.543, -13.764], [4.051, 9.525, -13.758], [0.078, 5.282, -13.679], [6.215, 3.179, -13.586], [4.31, 5.227, -13.578], [7.583, 4.22, -11.61], [1.937, 3.121, -11.656], [2.063, 7.958, -11.499], [5.555, 2.742, -11.444], [5.917, 7.994, -11.49], [0.137, 9.331, -11.463], [3.975, 9.325, -11.455], [3.882, 4.386, -11.384], [1.976, 1.448, -9.85], [5.803, 1.331, -9.639], [0.082, 10.939, -9.743], [3.857, 10.905, -9.708], [1.902, 6.737, -9.52], [5.809, 6.801, -9.494], [7.662, 5.416, -9.557], [3.873, 5.529, -9.398], [1.949, 2.676, -7.779], [5.798, 2.68, -7.682], [1.904, 8.212, -7.697], [5.806, 8.267, -7.683], [0.024, 9.625, -7.739], [3.836, 9.574, -7.734], [0.017, 4.02, -7.686], [3.874, 4.028, -7.633], [0.018, 0.011, -5.773], [5.792, 6.832, -5.79], [0.007, 5.445, -5.788], [5.784, 1.338, -5.757], [3.846, -0.004, -5.783], [1.927, 6.821, -5.783], [3.86, 5.459, -5.762], [1.936, 1.366, -5.797], [1.927, 2.725, -3.854], [0.0, 9.538, -3.854], [1.927, 8.175, -3.854], [0.0, 4.088, -3.854], [5.781, 2.725, -3.854], [3.854, 9.538, -3.854], [5.781, 8.175, -3.854], [3.854, 4.088, -3.854], [3.854, 5.45, -1.927], [1.927, 1.362, -1.927], [3.854, 0.0, -1.927], [1.927, 6.812, -1.927], [0.0, 5.45, -1.927], [5.781, 1.362, -1.927], [0.0, 0.0, -1.927], [5.781, 6.812, -1.927], [5.781, 8.175, 0.0], [3.854, 4.088, 0.0], [5.781, 2.725, 0.0], [3.854, 9.538, 0.0], [1.927, 8.175, 0.0], [0.0, 4.088, 0.0], [1.927, 2.725, 0.0], [0.0, 9.538, 0.0], [0.0, 0.0, 1.927], [5.781, 6.812, 1.927], [0.0, 5.45, 1.927], [5.781, 1.362, 1.927], [3.854, 0.0, 1.927], [1.927, 6.812, 1.927], [3.854, 5.45, 1.927], [1.927, 1.362, 1.927], [1.927, 2.725, 3.854], [0.0, 9.538, 3.854], [1.927, 8.175, 3.854], [0.0, 4.088, 3.854], [5.781, 2.725, 3.854], [3.854, 9.538, 3.854], [5.781, 8.175, 3.854], [3.854, 4.088, 3.854], [3.852, 5.442, 5.774], [1.925, 1.348, 5.778], [3.852, 0.006, 5.777], [1.925, 6.822, 5.782], [-0.002, 5.442, 5.774], [5.778, 1.348, 5.778], [-0.002, 0.006, 5.777], [5.778, 6.822, 5.782], [3.85, 3.983, 7.637], [-0.004, 3.983, 7.637], [7.704, 9.618, 7.743], [3.85, 9.618, 7.743], [1.923, 8.266, 7.662], [5.777, 8.266, 7.662], [1.923, 2.634, 7.759], [5.777, 2.634, 7.759], [3.849, 5.484, 9.395], [7.702, 5.484, 9.395], [1.922, 6.762, 9.432], [5.776, 6.762, 9.432], [7.703, 10.893, 9.779], [3.849, 10.893, 9.779], [5.776, 1.363, 9.808], [1.922, 1.363, 9.808], [3.849, 4.307, 11.371], [7.703, 4.307, 11.37], [7.703, 9.216, 11.462], [3.849, 9.217, 11.462], [1.922, 7.866, 11.467], [5.776, 7.866, 11.467], [5.776, 2.97, 11.57], [1.922, 2.97, 11.57], [-0.004, 5.151, 13.534], [3.85, 5.151, 13.534], [-0.005, 9.292, 13.763], [3.849, 9.293, 13.763], [1.922, 7.128, 13.811], [5.776, 7.128, 13.811], [5.776, 3.226, 13.952], [1.923, 3.226, 13.952], [-0.004, 1.225, 13.953], [3.849, 1.224, 13.953], [3.85, 6.967, 15.045], [7.704, 6.967, 15.045], [1.923, 5.142, 15.212], [5.777, 5.142, 15.212], [3.85, 3.293, 15.18], [-0.004, 3.293, 15.18], [1.923, 1.555, 15.322], [5.777, 1.555, 15.322], [1.923, 8.756, 15.324], [5.777, 8.756, 15.324], [-0.004, 10.665, 15.545], [3.85, 10.665, 15.545], [3.85, 5.186, 16.53], [-0.004, 5.186, 16.53], [1.923, 6.958, 16.599], [5.777, 6.958, 16.599], [1.923, 3.358, 16.639], [-0.004, 8.71, 16.631], [3.85, 8.71, 16.631], [5.776, 3.358, 16.639], [1.922, 10.583, 16.686], [5.776, 10.583, 16.685], [3.85, 1.598, 16.72], [-0.004, 1.598, 16.72], [1.924, 6.957, 18.966], [5.777, 6.957, 18.966], [3.851, 8.764, 18.977], [1.924, 10.596, 19.002], [-0.003, 8.764, 18.978], [5.778, 10.596, 19.002], [3.851, 1.53, 19.027], [1.924, 3.342, 18.991], [-0.003, 1.53, 19.028], [5.778, 3.342, 18.991], [3.851, 5.154, 18.94], [-0.003, 5.154, 18.94], [1.924, 8.769, 20.395], [5.777, 8.769, 20.394], [3.85, 10.595, 20.398], [1.924, 1.524, 20.419], [-0.003, 10.595, 20.402], [5.777, 1.524, 20.418], [3.851, 3.346, 20.407], [1.924, 5.153, 20.382], [-0.003, 3.346, 20.406], [5.778, 5.153, 20.382], [3.851, 6.955, 20.401], [-0.003, 6.955, 20.401], [1.925, 6.958, 21.8], [5.778, 6.958, 21.799], [3.851, 8.772, 21.798], [1.925, 10.589, 21.8], [-0.003, 8.771, 21.798], [5.777, 10.589, 21.799], [3.851, 1.518, 21.806], [1.924, 3.347, 21.806], [-0.003, 1.519, 21.805], [5.778, 3.347, 21.805], [3.851, 5.154, 21.803], [-0.002, 5.154, 21.803], [1.924, 6.95, 24.145], [5.78, 6.951, 24.144], [3.852, 8.765, 24.14], [1.929, 10.59, 24.134], [-0.002, 8.764, 24.138], [5.776, 10.59, 24.134], [3.852, 1.521, 24.14], [1.924, 3.341, 24.144], [-0.002, 1.522, 24.138], [5.78, 3.34, 24.142], [3.851, 5.146, 24.146], [-0.002, 5.146, 24.147], [1.925, 8.766, 25.538], [5.78, 8.765, 25.538], [3.851, 10.595, 25.528], [1.921, 1.522, 25.528], [-0.0, 10.592, 25.519], [5.783, 1.524, 25.527], [3.85, 3.338, 25.549], [1.924, 5.142, 25.551], [-0.001, 3.336, 25.554], [5.779, 5.141, 25.546], [3.851, 6.949, 25.557], [-0.002, 6.952, 25.555], [1.923, 6.947, 26.999], [5.778, 6.943, 26.988], [3.849, 8.769, 26.955], [1.915, 10.598, 26.905], [0.004, 8.77, 26.969], [5.791, 10.598, 26.892], [3.849, 1.524, 26.933], [1.919, 3.333, 27.0], [0.003, 1.52, 26.947], [5.784, 3.337, 26.99], [3.849, 5.139, 26.986], [-0.002, 5.142, 26.985]]}}, {"contact_face": "(001)", "contact_strains_percent": [1.5, -4.3], "area_angstrom2": 42.0, "formula": "Fe24Ga30P31Si37", "electron_barrier_eV": 1.38, "hole_barrier_eV": 0.86, "interface_energy_J_per_m2": 1.89, "rough_electron_barriers_at_the_semiconductors_upper_and_lower_faces_from_the_field_in_its_middle_eV": [1.51, 1.24], "k_mesh": [6, 4, 1], "largest_force_eV_per_angstrom": 0.084, "relaxation_settled": true, "thickest_mixed_layer_angstrom": 0.2, "contact_atoms": 61, "contact_atoms_over_3.6_angstrom_from_the_semiconductors": 38, "structure_from_the_learned_potential": {"lattice_angstrom": [[0.0, 5.45, 0.0], [-7.707, 0.0, 0.0], [-3.374, 2.471, 45.802]], "species": ["Si", "Si", "Si", "Si", "Si", "Si", "Fe", "Fe", "Fe", "Fe", "Fe", "Fe", "P", "P", "P", "Ga", "Ga", "Ga", "P", "Ga", "P", "P", "P", "Ga", "Ga", "Ga", "Ga", "P", "P", "Ga", "P", "Ga", "P", "Ga", "P", "Ga", "P", "Ga", "P", "Ga", "P", "Ga", "P", "Ga", "P", "Ga", "P", "Ga", "P", "Ga", "P", "Ga", "P", "Ga", "P", "Ga", "P", "P", "P", "Ga", "Ga", "Ga", "Ga", "P", "P", "P", "P", "Ga", "Ga", "Ga", "Ga", "Si", "P", "P", "Fe", "Fe", "Fe", "Fe", "Fe", "Fe", "Si", "Si", "Si", "Si", "Si", "Si", "Si", "Si", "Si", "Si", "Si", "Si", "Fe", "Fe", "Fe", "Fe", "Fe", "Fe", "Si", "Si", "Si", "Si", "Si", "Si", "Si", "Si", "Si", "Si", "Si", "Si", "Fe", "Fe", "Fe", "Fe", "Fe", "Fe", "Si", "Si", "Si", "Si", "Si", "Si"], "cartesian_positions_angstrom": [[-3.461, 4.886, -16.635], [-6.064, 2.152, -16.633], [-0.9, 2.141, -16.611], [-6.087, 4.898, -16.597], [-3.45, 2.148, -16.583], [-0.9, 4.89, -16.554], [-4.801, 3.528, -15.368], [-2.161, 3.502, -15.32], [-4.799, 0.794, -15.315], [-2.168, 0.788, -15.263], [-7.317, 3.475, -15.15], [-7.318, 0.874, -15.06], [-5.98, 4.908, -13.947], [-5.832, 2.189, -13.91], [-1.198, 2.161, -13.844], [-3.499, 4.845, -13.706], [-0.872, 4.906, -13.559], [-5.809, 2.83, -11.601], [-3.758, 4.011, -11.537], [-1.811, 2.661, -11.47], [-0.074, 4.185, -11.439], [-5.768, 1.385, -9.702], [-1.928, 1.326, -9.584], [-3.851, 5.433, -9.657], [-7.694, 5.5, -9.537], [-5.758, 2.714, -7.724], [-1.932, 2.749, -7.691], [-3.859, 4.103, -7.709], [-7.686, 4.074, -7.681], [-3.853, 0.006, -5.772], [-5.776, 1.363, -5.79], [0.008, 0.003, -5.766], [-1.924, 1.362, -5.782], [-1.927, 2.725, -3.854], [-3.854, 4.088, -3.854], [-5.781, 2.725, -3.854], [0.0, 4.088, -3.854], [0.0, 0.0, -1.927], [-1.927, 1.362, -1.927], [-3.854, 0.0, -1.927], [-5.781, 1.362, -1.927], [-5.781, 2.725, 0.0], [0.0, 4.088, 0.0], [-1.927, 2.725, 0.0], [-3.854, 4.088, 0.0], [-3.854, 0.0, 1.927], [-5.781, 1.362, 1.927], [0.0, 0.0, 1.927], [-1.927, 1.362, 1.927], [-1.927, 2.725, 3.854], [-3.854, 4.088, 3.854], [-5.781, 2.725, 3.854], [0.0, 4.088, 3.854], [-0.008, -0.001, 5.775], [-1.933, 1.36, 5.786], [-3.857, 0.002, 5.775], [-5.786, 1.36, 5.777], [-0.021, 4.069, 7.687], [-3.854, 4.09, 7.7], [-5.782, 2.734, 7.696], [-1.946, 2.712, 7.723], [-0.024, 5.476, 9.572], [-3.858, 5.438, 9.641], [-5.791, 1.311, 9.581], [-1.941, 1.369, 9.684], [-7.681, 4.148, 11.469], [-3.937, 3.978, 11.475], [-5.914, 2.578, 11.516], [-1.888, 2.759, 11.609], [-4.126, 4.676, 13.662], [-7.062, 4.684, 13.664], [-6.811, 1.931, 13.789], [-1.66, 1.988, 13.901], [-4.304, 1.904, 13.915], [-5.554, 0.573, 15.226], [-2.976, 0.636, 15.245], [-5.552, 3.266, 15.266], [-0.431, 0.622, 15.275], [-2.985, 3.222, 15.288], [-0.42, 3.241, 15.317], [-1.701, 4.659, 16.531], [-4.254, 4.662, 16.57], [-6.852, 4.663, 16.585], [-6.836, 1.919, 16.606], [-4.274, 1.917, 16.617], [-1.7, 1.926, 16.667], [-4.276, 4.646, 18.929], [-1.708, 4.647, 18.914], [-6.844, 4.647, 18.935], [-4.276, 1.915, 18.956], [-1.707, 1.916, 18.978], [-6.844, 1.915, 18.952], [-2.991, 3.287, 20.344], [-0.42, 3.286, 20.344], [-5.559, 3.284, 20.34], [-2.991, 0.551, 20.347], [-0.42, 0.552, 20.348], [-5.559, 0.554, 20.344], [-4.275, 4.645, 21.734], [-1.705, 4.645, 21.733], [-6.842, 4.645, 21.734], [-4.274, 1.921, 21.731], [-1.705, 1.921, 21.731], [-6.843, 1.921, 21.73], [-4.278, 4.634, 24.068], [-1.711, 4.634, 24.068], [-6.846, 4.634, 24.069], [-4.279, 1.907, 24.067], [-1.71, 1.907, 24.067], [-6.846, 1.907, 24.067], [-2.995, 3.268, 25.461], [-0.424, 3.271, 25.453], [-5.56, 3.27, 25.456], [-2.995, 0.549, 25.467], [-0.424, 0.546, 25.456], [-5.561, 0.545, 25.46], [-4.274, 4.63, 26.851], [-1.712, 4.633, 26.839], [-6.843, 4.63, 26.865], [-4.277, 1.912, 26.876], [-1.713, 1.915, 26.853], [-6.844, 1.913, 26.844]]}, "structure_relaxed_in_r2scan": {"lattice_angstrom": [[0.0, 5.45, 0.0], [-7.707, 0.0, 0.0], [-3.366, 2.479, 45.86]], "species": ["Si", "Si", "Si", "Si", "Si", "Si", "Fe", "Fe", "Fe", "Fe", "Fe", "Fe", "P", "P", "P", "Ga", "Ga", "Ga", "P", "Ga", "P", "P", "P", "Ga", "Ga", "Ga", "Ga", "P", "P", "Ga", "P", "Ga", "P", "Ga", "P", "Ga", "P", "Ga", "P", "Ga", "P", "Ga", "P", "Ga", "P", "Ga", "P", "Ga", "P", "Ga", "P", "Ga", "P", "Ga", "P", "Ga", "P", "P", "P", "Ga", "Ga", "Ga", "Ga", "P", "P", "P", "P", "Ga", "Ga", "Ga", "Ga", "Si", "P", "P", "Fe", "Fe", "Fe", "Fe", "Fe", "Fe", "Si", "Si", "Si", "Si", "Si", "Si", "Si", "Si", "Si", "Si", "Si", "Si", "Fe", "Fe", "Fe", "Fe", "Fe", "Fe", "Si", "Si", "Si", "Si", "Si", "Si", "Si", "Si", "Si", "Si", "Si", "Si", "Fe", "Fe", "Fe", "Fe", "Fe", "Fe", "Si", "Si", "Si", "Si", "Si", "Si"], "cartesian_positions_angstrom": [[-3.466, 4.893, -16.647], [-6.061, 2.155, -16.635], [-0.904, 2.145, -16.625], [-6.074, 4.898, -16.61], [-3.456, 2.152, -16.592], [-0.896, 4.892, -16.576], [-4.796, 3.546, -15.366], [-2.163, 3.515, -15.335], [-4.801, 0.785, -15.325], [-2.166, 0.785, -15.303], [-7.317, 3.479, -15.153], [-7.32, 0.886, -15.055], [-5.988, 4.918, -13.909], [-5.822, 2.194, -13.928], [-1.197, 2.146, -13.865], [-3.492, 4.874, -13.704], [-0.873, 4.905, -13.572], [-5.816, 2.833, -11.603], [-3.764, 4.009, -11.525], [-1.824, 2.647, -11.482], [-0.081, 4.167, -11.438], [-5.769, 1.378, -9.704], [-1.932, 1.321, -9.583], [-3.851, 5.426, -9.647], [-7.697, 5.494, -9.545], [-5.761, 2.707, -7.734], [-1.934, 2.749, -7.701], [-3.863, 4.097, -7.702], [-7.686, 4.072, -7.684], [-3.854, 0.004, -5.774], [-5.777, 1.363, -5.79], [0.006, -0.0, -5.771], [-1.925, 1.364, -5.785], [-1.927, 2.725, -3.854], [-3.854, 4.088, -3.854], [-5.781, 2.725, -3.854], [0.0, 4.088, -3.854], [0.0, 0.0, -1.927], [-1.927, 1.362, -1.927], [-3.854, 0.0, -1.927], [-5.781, 1.362, -1.927], [-5.781, 2.725, 0.0], [0.0, 4.088, 0.0], [-1.927, 2.725, 0.0], [-3.854, 4.088, 0.0], [-3.854, 0.0, 1.927], [-5.781, 1.362, 1.927], [0.0, 0.0, 1.927], [-1.927, 1.362, 1.927], [-1.927, 2.725, 3.854], [-3.854, 4.088, 3.854], [-5.781, 2.725, 3.854], [0.0, 4.088, 3.854], [-0.015, 0.002, 5.774], [-1.941, 1.362, 5.78], [-3.865, 0.006, 5.774], [-5.793, 1.364, 5.774], [-0.038, 4.072, 7.678], [-3.866, 4.103, 7.697], [-5.793, 2.75, 7.687], [-1.965, 2.72, 7.716], [-0.043, 5.486, 9.547], [-3.879, 5.448, 9.64], [-5.814, 1.324, 9.555], [-1.96, 1.376, 9.664], [-7.72, 4.17, 11.454], [-3.975, 3.956, 11.455], [-5.979, 2.587, 11.495], [-1.917, 2.755, 11.599], [-4.112, 4.683, 13.653], [-7.057, 4.689, 13.663], [-6.778, 1.914, 13.79], [-1.65, 1.955, 13.903], [-4.269, 1.89, 13.959], [-5.542, 0.56, 15.249], [-2.961, 0.615, 15.264], [-5.54, 3.265, 15.273], [-0.414, 0.617, 15.282], [-2.968, 3.225, 15.277], [-0.405, 3.235, 15.292], [-1.678, 4.646, 16.534], [-4.244, 4.65, 16.571], [-6.848, 4.652, 16.581], [-6.832, 1.914, 16.595], [-4.254, 1.911, 16.608], [-1.689, 1.924, 16.654], [-4.264, 4.644, 18.93], [-1.696, 4.644, 18.916], [-6.836, 4.645, 18.932], [-4.266, 1.915, 18.948], [-1.694, 1.916, 18.965], [-6.836, 1.915, 18.94], [-2.983, 3.279, 20.356], [-0.412, 3.28, 20.356], [-5.551, 3.279, 20.352], [-2.982, 0.554, 20.358], [-0.412, 0.554, 20.36], [-5.551, 0.555, 20.358], [-4.269, 4.642, 21.748], [-1.697, 4.642, 21.747], [-6.836, 4.642, 21.748], [-4.268, 1.917, 21.75], [-1.697, 1.917, 21.752], [-6.837, 1.917, 21.748], [-4.272, 4.641, 24.086], [-1.703, 4.641, 24.084], [-6.84, 4.641, 24.086], [-4.273, 1.914, 24.088], [-1.702, 1.914, 24.087], [-6.84, 1.915, 24.085], [-2.988, 3.277, 25.479], [-0.418, 3.278, 25.475], [-5.556, 3.278, 25.479], [-2.988, 0.553, 25.491], [-0.418, 0.552, 25.479], [-5.556, 0.552, 25.483], [-4.271, 4.635, 26.892], [-1.704, 4.638, 26.887], [-6.841, 4.637, 26.909], [-4.271, 1.919, 26.913], [-1.705, 1.92, 26.895], [-6.839, 1.918, 26.887]]}}, {"contact_face": "(100)", "contact_strains_percent": [1.5, 0.7], "area_angstrom2": 84.0, "formula": "Fe38Ga52P52Si60", "electron_barrier_eV": 0.76, "hole_barrier_eV": 1.48, "interface_energy_J_per_m2": 1.62, "k_mesh": [6, 2, 1], "largest_force_eV_per_angstrom": 0.11, "relaxation_settled": true, "thickest_mixed_layer_angstrom": 0.0, "contact_atoms": 98, "contact_atoms_over_3.6_angstrom_from_the_semiconductors": 60, "structure_from_the_learned_potential": {"lattice_angstrom": [[0.0, 5.45, 0.0], [-15.415, 0.0, 0.0], [-3.874, -2.739, 39.986]], "species": ["Fe", "Fe", "Fe", "Fe", "Fe", "Fe", "Si", "Si", "Si", "Si", "Si", "Si", "Si", "Si", "Si", "Si", "Si", "Si", "Fe", "Fe", "Fe", "Fe", "Fe", "Fe", "Fe", "Ga", "P", "P", "Ga", "Ga", "P", "P", "Ga", "P", "P", "P", "Ga", "Ga", "Ga", "Ga", "P", "Ga", "Ga", "Ga", "Ga", "P", "P", "P", "P", "Ga", "P", "Ga", "P", "Ga", "P", "Ga", "P", "Ga", "P", "Ga", "P", "Ga", "P", "Ga", "P", "Ga", "P", "Ga", "P", "Ga", "P", "Ga", "P", "Ga", "P", "Ga", "P", "Ga", "P", "Ga", "P", "Ga", "P", "Ga", "P", "Ga", "P", "Ga", "P", "Ga", "P", "Ga", "P", "Ga", "P", "Ga", "P", "Ga", "P", "Ga", "P", "Ga", "P", "Ga", "P", "P", "P", "P", "P", "Ga", "Ga", "Ga", "Ga", "P", "Ga", "Ga", "Ga", "Ga", "P", "P", "P", "Ga", "P", "P", "Ga", "Ga", "P", "P", "Ga", "Fe", "Fe", "Fe", "Fe", "Fe", "Fe", "Fe", "Si", "Si", "Si", "Si", "Si", "Si", "Si", "Si", "Si", "Si", "Si", "Si", "Fe", "Fe", "Fe", "Fe", "Fe", "Fe", "Si", "Si", "Si", "Si", "Si", "Si", "Si", "Si", "Si", "Si", "Si", "Si", "Fe", "Fe", "Fe", "Fe", "Fe", "Fe", "Si", "Si", "Si", "Si", "Si", "Si", "Si", "Si", "Si", "Si", "Si", "Si", "Fe", "Fe", "Fe", "Fe", "Fe", "Fe", "Si", "Si", "Si", "Si", "Si", "Si", "Si", "Si", "Si", "Si", "Si", "Si"], "cartesian_positions_angstrom": [[-3.188, 0.524, -16.076], [-8.366, 0.526, -16.076], [-3.187, 3.24, -16.067], [-8.367, 3.242, -16.068], [-13.484, 0.542, -16.006], [-13.483, 3.252, -16.005], [-4.598, 4.603, -14.846], [-6.965, 4.605, -14.846], [-6.952, 1.89, -14.754], [-4.61, 1.889, -14.76], [-14.938, 4.631, -14.647], [-12.04, 4.63, -14.65], [-14.913, 1.898, -14.557], [-12.063, 1.896, -14.56], [-9.671, 1.882, -14.535], [-1.892, 1.879, -14.539], [-1.903, 4.622, -14.52], [-9.66, 4.624, -14.518], [-13.486, 3.334, -13.411], [-13.487, 0.463, -13.403], [-3.444, 0.484, -13.416], [-8.12, 0.486, -13.415], [-3.387, 3.278, -13.403], [-8.175, 3.282, -13.405], [-5.778, 4.477, -12.859], [-5.75, 2.01, -12.213], [-14.567, 4.65, -11.817], [-12.392, 4.653, -11.826], [-8.979, 1.93, -11.734], [-2.543, 1.926, -11.75], [-3.93, 4.614, -11.742], [-7.623, 4.615, -11.742], [-13.475, 1.97, -11.59], [-5.77, 1.392, -9.764], [-9.652, 1.3, -9.614], [-1.888, 1.301, -9.619], [-11.628, 5.45, -9.609], [-15.329, 5.453, -9.604], [-3.875, 5.418, -9.552], [-7.666, 5.418, -9.553], [-13.476, 1.432, -9.403], [-5.773, 2.672, -7.778], [-9.625, 2.718, -7.712], [-1.921, 2.719, -7.714], [-13.48, 2.831, -7.555], [-11.529, 4.097, -7.699], [-0.017, 4.097, -7.698], [-7.684, 4.04, -7.692], [-3.862, 4.04, -7.692], [-11.533, 0.021, -5.758], [-13.484, 1.352, -5.751], [-7.691, -0.013, -5.774], [-9.615, 1.363, -5.788], [-3.861, -0.013, -5.774], [-5.776, 1.353, -5.81], [-0.02, 0.021, -5.758], [-1.939, 1.364, -5.79], [-9.634, 2.725, -3.854], [-11.561, 4.088, -3.854], [-5.781, 2.725, -3.854], [-7.708, 4.088, -3.854], [-1.927, 2.725, -3.854], [-3.854, 4.088, -3.854], [-13.488, 2.725, -3.854], [0.0, 4.088, -3.854], [-7.708, 0.0, -1.927], [-9.634, 1.362, -1.927], [-3.854, 0.0, -1.927], [-5.781, 1.362, -1.927], [0.0, 0.0, -1.927], [-1.927, 1.362, -1.927], [-11.561, 0.0, -1.927], [-13.488, 1.362, -1.927], [-5.781, 2.725, 0.0], [-7.708, 4.088, 0.0], [-1.927, 2.725, 0.0], [-3.854, 4.088, 0.0], [-13.488, 2.725, 0.0], [0.0, 4.088, 0.0], [-9.634, 2.725, 0.0], [-11.561, 4.088, 0.0], [-3.854, 0.0, 1.927], [-5.781, 1.362, 1.927], [0.0, 0.0, 1.927], [-1.927, 1.362, 1.927], [-11.561, 0.0, 1.927], [-13.488, 1.362, 1.927], [-7.708, 0.0, 1.927], [-9.634, 1.362, 1.927], [-1.927, 2.725, 3.854], [-3.854, 4.088, 3.854], [-13.488, 2.725, 3.854], [0.0, 4.088, 3.854], [-9.634, 2.725, 3.854], [-11.561, 4.088, 3.854], [-5.781, 2.725, 3.854], [-7.708, 4.088, 3.854], [0.019, 0.017, 5.762], [-1.931, 1.348, 5.749], [-11.552, -0.016, 5.776], [-13.476, 1.359, 5.788], [-7.724, -0.015, 5.776], [-9.638, 1.351, 5.808], [-3.881, 0.017, 5.761], [-5.801, 1.359, 5.788], [-11.554, 4.036, 7.691], [-7.73, 4.035, 7.69], [-15.398, 4.09, 7.698], [-3.886, 4.089, 7.697], [-1.934, 2.822, 7.556], [-13.494, 2.713, 7.712], [-5.79, 2.713, 7.714], [-9.643, 2.666, 7.777], [-1.935, 1.416, 9.401], [-11.54, 5.409, 9.555], [-7.749, 5.41, 9.552], [-0.083, 5.437, 9.611], [-3.79, 5.44, 9.606], [-13.525, 1.29, 9.611], [-5.763, 1.291, 9.617], [-9.644, 1.383, 9.762], [-1.942, 1.958, 11.586], [-11.495, 4.604, 11.744], [-7.809, 4.609, 11.742], [-12.85, 1.915, 11.732], [-6.426, 1.919, 11.745], [-3.03, 4.642, 11.82], [-0.857, 4.644, 11.828], [-9.606, 2.011, 12.208], [-9.652, 4.472, 12.862], [-11.996, 0.474, 13.414], [-7.325, 0.48, 13.413], [-12.044, 3.27, 13.4], [-7.269, 3.272, 13.399], [-1.949, 0.454, 13.4], [-1.949, 3.324, 13.408], [-13.535, 4.61, 14.518], [-5.78, 4.613, 14.52], [-13.545, 1.871, 14.536], [-5.769, 1.872, 14.538], [-0.524, 1.887, 14.558], [-3.374, 1.889, 14.559], [-0.501, 4.618, 14.648], [-3.401, 4.621, 14.648], [-10.827, 1.876, 14.755], [-8.487, 1.881, 14.765], [-10.843, 4.592, 14.848], [-8.474, 4.595, 14.848], [-1.945, 0.53, 15.999], [-1.945, 3.24, 15.997], [-12.243, 0.513, 16.071], [-7.063, 0.514, 16.071], [-12.245, 3.228, 16.062], [-7.063, 3.231, 16.061], [-0.57, 4.607, 17.305], [-10.841, 4.597, 17.373], [-5.672, 4.599, 17.314], [-0.568, 1.883, 17.293], [-10.843, 1.872, 17.36], [-5.67, 1.874, 17.328], [-13.637, 4.6, 17.313], [-8.47, 4.6, 17.375], [-3.326, 4.609, 17.304], [-13.64, 1.874, 17.328], [-8.468, 1.875, 17.364], [-3.327, 1.884, 17.292], [-12.235, 3.235, 18.68], [-7.071, 3.236, 18.68], [-1.946, 3.241, 18.658], [-12.234, 0.509, 18.685], [-7.072, 0.51, 18.684], [-1.946, 0.518, 18.659], [-0.568, 4.605, 19.994], [-10.839, 4.597, 19.998], [-5.674, 4.599, 19.99], [-0.568, 1.88, 19.99], [-10.839, 1.872, 19.988], [-5.674, 1.874, 19.995], [-13.635, 4.6, 19.991], [-8.47, 4.599, 19.999], [-3.326, 4.606, 19.996], [-13.635, 1.875, 19.996], [-8.47, 1.874, 19.989], [-3.326, 1.881, 19.991], [-12.234, 3.234, 21.295], [-7.071, 3.234, 21.295], [-1.945, 3.242, 21.32], [-12.234, 0.509, 21.299], [-7.07, 0.509, 21.3], [-1.945, 0.516, 21.321], [-0.566, 4.606, 22.692], [-10.842, 4.596, 22.624], [-5.669, 4.596, 22.658], [-0.568, 1.88, 22.68], [-10.84, 1.871, 22.612], [-5.672, 1.871, 22.672], [-13.638, 4.598, 22.66], [-8.466, 4.598, 22.624], [-3.326, 4.608, 22.694], [-13.635, 1.874, 22.674], [-8.469, 1.872, 22.613], [-3.325, 1.882, 22.682]]}, "structure_relaxed_in_r2scan": {"lattice_angstrom": [[0.0, 5.45, 0.0], [-15.415, 0.0, 0.0], [-3.878, -2.741, 40.041]], "species": ["Fe", "Fe", "Fe", "Fe", "Fe", "Fe", "Si", "Si", "Si", "Si", "Si", "Si", "Si", "Si", "Si", "Si", "Si", "Si", "Fe", "Fe", "Fe", "Fe", "Fe", "Fe", "Fe", "Ga", "P", "P", "Ga", "Ga", "P", "P", "Ga", "P", "P", "P", "Ga", "Ga", "Ga", "Ga", "P", "Ga", "Ga", "Ga", "Ga", "P", "P", "P", "P", "Ga", "P", "Ga", "P", "Ga", "P", "Ga", "P", "Ga", "P", "Ga", "P", "Ga", "P", "Ga", "P", "Ga", "P", "Ga", "P", "Ga", "P", "Ga", "P", "Ga", "P", "Ga", "P", "Ga", "P", "Ga", "P", "Ga", "P", "Ga", "P", "Ga", "P", "Ga", "P", "Ga", "P", "Ga", "P", "Ga", "P", "Ga", "P", "Ga", "P", "Ga", "P", "Ga", "P", "Ga", "P", "P", "P", "P", "P", "Ga", "Ga", "Ga", "Ga", "P", "Ga", "Ga", "Ga", "Ga", "P", "P", "P", "Ga", "P", "P", "Ga", "Ga", "P", "P", "Ga", "Fe", "Fe", "Fe", "Fe", "Fe", "Fe", "Fe", "Si", "Si", "Si", "Si", "Si", "Si", "Si", "Si", "Si", "Si", "Si", "Si", "Fe", "Fe", "Fe", "Fe", "Fe", "Fe", "Si", "Si", "Si", "Si", "Si", "Si", "Si", "Si", "Si", "Si", "Si", "Si", "Fe", "Fe", "Fe", "Fe", "Fe", "Fe", "Si", "Si", "Si", "Si", "Si", "Si", "Si", "Si", "Si", "Si", "Si", "Si", "Fe", "Fe", "Fe", "Fe", "Fe", "Fe", "Si", "Si", "Si", "Si", "Si", "Si", "Si", "Si", "Si", "Si", "Si", "Si"], "cartesian_positions_angstrom": [[-3.195, 0.534, -16.073], [-8.358, 0.534, -16.073], [-3.192, 3.252, -16.062], [-8.361, 3.252, -16.062], [-13.484, 0.546, -16.008], [-13.484, 3.263, -16.009], [-4.576, 4.619, -14.842], [-6.978, 4.619, -14.842], [-6.955, 1.897, -14.752], [-4.598, 1.898, -14.755], [-14.916, 4.642, -14.655], [-12.052, 4.642, -14.655], [-14.889, 1.9, -14.584], [-12.078, 1.9, -14.584], [-9.659, 1.889, -14.524], [-1.894, 1.888, -14.523], [-1.894, 4.628, -14.533], [-9.66, 4.627, -14.532], [-13.484, 3.343, -13.399], [-13.484, 0.475, -13.377], [-3.407, 0.49, -13.408], [-8.147, 0.489, -13.41], [-3.384, 3.294, -13.393], [-8.168, 3.294, -13.394], [-5.776, 4.519, -12.897], [-5.762, 2.003, -12.248], [-14.597, 4.65, -11.839], [-12.377, 4.651, -11.838], [-9.062, 1.922, -11.782], [-2.485, 1.923, -11.784], [-3.926, 4.619, -11.752], [-7.626, 4.62, -11.753], [-13.482, 1.989, -11.583], [-5.774, 1.396, -9.753], [-9.666, 1.292, -9.622], [-1.884, 1.293, -9.622], [-11.632, 5.418, -9.643], [-15.332, 5.419, -9.641], [-3.88, 5.422, -9.561], [-7.669, 5.422, -9.562], [-13.482, 1.399, -9.398], [-5.776, 2.677, -7.78], [-9.638, 2.711, -7.731], [-1.914, 2.711, -7.731], [-13.483, 2.817, -7.573], [-11.54, 4.094, -7.7], [-0.011, 4.094, -7.699], [-7.696, 4.042, -7.687], [-3.856, 4.042, -7.686], [-11.537, 0.016, -5.776], [-13.485, 1.352, -5.748], [-7.696, -0.014, -5.784], [-9.618, 1.366, -5.785], [-3.86, -0.013, -5.784], [-5.778, 1.356, -5.801], [-0.019, 0.017, -5.776], [-1.937, 1.366, -5.785], [-9.634, 2.725, -3.854], [-11.561, 4.088, -3.854], [-5.781, 2.725, -3.854], [-7.708, 4.088, -3.854], [-1.927, 2.725, -3.854], [-3.854, 4.088, -3.854], [-13.488, 2.725, -3.854], [0.0, 4.088, -3.854], [-7.708, 0.0, -1.927], [-9.634, 1.362, -1.927], [-3.854, 0.0, -1.927], [-5.781, 1.362, -1.927], [0.0, 0.0, -1.927], [-1.927, 1.362, -1.927], [-11.561, 0.0, -1.927], [-13.488, 1.362, -1.927], [-5.781, 2.725, 0.0], [-7.708, 4.088, 0.0], [-1.927, 2.725, 0.0], [-3.854, 4.088, 0.0], [-13.488, 2.725, 0.0], [0.0, 4.088, 0.0], [-9.634, 2.725, 0.0], [-11.561, 4.088, 0.0], [-3.854, 0.0, 1.927], [-5.781, 1.362, 1.927], [0.0, 0.0, 1.927], [-1.927, 1.362, 1.927], [-11.561, 0.0, 1.927], [-13.488, 1.362, 1.927], [-7.708, 0.0, 1.927], [-9.634, 1.362, 1.927], [-1.927, 2.725, 3.854], [-3.854, 4.088, 3.854], [-13.488, 2.725, 3.854], [0.0, 4.088, 3.854], [-9.634, 2.725, 3.854], [-11.561, 4.088, 3.854], [-5.781, 2.725, 3.854], [-7.708, 4.088, 3.854], [0.018, 0.016, 5.774], [-1.931, 1.349, 5.745], [-11.556, -0.014, 5.782], [-13.479, 1.364, 5.782], [-7.72, -0.014, 5.781], [-9.638, 1.354, 5.798], [-3.88, 0.016, 5.774], [-5.797, 1.364, 5.782], [-11.56, 4.038, 7.679], [-7.721, 4.038, 7.679], [-15.406, 4.09, 7.694], [-3.877, 4.089, 7.693], [-1.933, 2.814, 7.569], [-13.503, 2.709, 7.725], [-5.779, 2.708, 7.726], [-9.64, 2.675, 7.774], [-1.936, 1.391, 9.388], [-11.539, 5.417, 9.552], [-7.748, 5.418, 9.55], [-0.086, 5.411, 9.635], [-3.787, 5.412, 9.633], [-13.537, 1.286, 9.611], [-5.751, 1.287, 9.614], [-9.643, 1.39, 9.744], [-1.938, 1.98, 11.572], [-11.502, 4.61, 11.738], [-7.801, 4.61, 11.736], [-12.935, 1.916, 11.768], [-6.354, 1.916, 11.773], [-3.054, 4.641, 11.826], [-0.833, 4.641, 11.828], [-9.626, 2.002, 12.231], [-9.651, 4.51, 12.881], [-12.024, 0.477, 13.395], [-7.285, 0.48, 13.392], [-12.044, 3.284, 13.379], [-7.262, 3.284, 13.378], [-1.946, 0.464, 13.363], [-1.946, 3.333, 13.384], [-13.537, 4.616, 14.513], [-5.771, 4.618, 14.515], [-13.536, 1.877, 14.504], [-5.771, 1.878, 14.505], [-0.54, 1.889, 14.567], [-3.352, 1.889, 14.566], [-0.513, 4.631, 14.638], [-3.379, 4.631, 14.638], [-10.832, 1.885, 14.732], [-8.476, 1.886, 14.738], [-10.854, 4.608, 14.825], [-8.453, 4.608, 14.825], [-1.947, 0.534, 15.991], [-1.947, 3.25, 15.991], [-12.235, 0.521, 16.055], [-7.072, 0.522, 16.054], [-12.238, 3.24, 16.043], [-7.07, 3.24, 16.044], [-0.564, 4.612, 17.312], [-10.835, 4.604, 17.369], [-5.678, 4.607, 17.308], [-0.561, 1.888, 17.298], [-10.839, 1.882, 17.356], [-5.678, 1.882, 17.318], [-13.63, 4.607, 17.307], [-8.474, 4.605, 17.37], [-3.33, 4.612, 17.312], [-13.63, 1.881, 17.317], [-8.47, 1.883, 17.358], [-3.332, 1.888, 17.298], [-12.235, 3.243, 18.685], [-7.073, 3.243, 18.685], [-1.947, 3.246, 18.668], [-12.232, 0.517, 18.689], [-7.077, 0.517, 18.689], [-1.947, 0.523, 18.668], [-0.561, 4.608, 20.01], [-10.84, 4.604, 20.012], [-5.682, 4.605, 20.009], [-0.561, 1.883, 20.007], [-10.84, 1.88, 20.006], [-5.682, 1.88, 20.009], [-13.626, 4.605, 20.008], [-8.47, 4.604, 20.012], [-3.332, 4.608, 20.01], [-13.626, 1.88, 20.008], [-8.47, 1.88, 20.007], [-3.332, 1.883, 20.007], [-12.232, 3.24, 21.331], [-7.077, 3.241, 21.331], [-1.947, 3.246, 21.352], [-12.235, 0.517, 21.335], [-7.074, 0.517, 21.335], [-1.947, 0.52, 21.352], [-0.562, 4.61, 22.721], [-10.84, 4.605, 22.663], [-5.679, 4.604, 22.701], [-0.564, 1.884, 22.708], [-10.835, 1.877, 22.651], [-5.678, 1.879, 22.711], [-13.63, 4.604, 22.701], [-8.469, 4.605, 22.662], [-3.332, 4.61, 22.721], [-13.63, 1.879, 22.711], [-8.474, 1.877, 22.651], [-3.329, 1.884, 22.708]]}}, {"contact_face": "(101)", "contact_strains_percent": [1.5, 0.3], "area_angstrom2": 63.0, "formula": "Fe26Ga45P45Si39", "electron_barrier_eV": 1.27, "hole_barrier_eV": 0.97, "interface_energy_J_per_m2": 2.02, "rough_electron_barriers_at_the_semiconductors_upper_and_lower_faces_from_the_field_in_its_middle_eV": [1.33, 1.2], "k_mesh": [6, 2, 1], "largest_force_eV_per_angstrom": 0.083, "relaxation_settled": true, "thickest_mixed_layer_angstrom": 0.2, "contact_atoms": 65, "contact_atoms_over_3.6_angstrom_from_the_semiconductors": 38, "structure_from_the_learned_potential": {"lattice_angstrom": [[0.0, 5.45, 0.0], [-11.561, 0.0, 0.0], [-1.752, 2.511, 41.421]], "species": ["Si", "Si", "Si", "Si", "Fe", "Fe", "Fe", "Fe", "Si", "Si", "Si", "Si", "Si", "Si", "Si", "Fe", "Fe", "Fe", "Fe", "Fe", "P", "P", "Ga", "Ga", "P", "Ga", "Ga", "P", "Ga", "P", "Ga", "P", "P", "P", "Ga", "Ga", "P", "Ga", "Ga", "Ga", "Ga", "P", "P", "P", "Ga", "P", "Ga", "P", "Ga", "P", "Ga", "P", "Ga", "P", "Ga", "P", "Ga", "P", "Ga", "P", "Ga", "P", "Ga", "P", "Ga", "P", "Ga", "P", "Ga", "P", "Ga", "P", "Ga", "P", "Ga", "P", "Ga", "P", "Ga", "P", "Ga", "P", "Ga", "P", "Ga", "P", "P", "P", "P", "Ga", "Ga", "Ga", "Ga", "Ga", "P", "Ga", "P", "P", "P", "Ga", "Ga", "P", "P", "Ga", "Ga", "P", "P", "Fe", "Ga", "Ga", "P", "Fe", "Fe", "Fe", "Fe", "Si", "Si", "Si", "Si", "Si", "Si", "Si", "Si", "Fe", "Fe", "Fe", "Fe", "Si", "Si", "Si", "Si", "Si", "Si", "Si", "Si", "Fe", "Fe", "Fe", "Fe", "Si", "Si", "Si", "Si", "Si", "Si", "Si", "Si", "Fe", "Fe", "Fe", "Fe", "Si", "Si", "Si", "Si"], "cartesian_positions_angstrom": [[-1.982, 4.841, -17.623], [-1.985, 2.131, -17.618], [-7.718, 4.874, -17.565], [-7.682, 2.139, -17.518], [-5.888, 3.556, -17.132], [-5.891, 0.788, -17.099], [-0.171, 3.465, -17.125], [-0.182, 0.745, -17.113], [-9.838, 2.068, -16.627], [-4.08, 2.211, -16.581], [-9.82, 4.838, -16.561], [-4.033, 4.86, -16.514], [-0.662, 4.768, -15.228], [-0.662, 2.13, -15.184], [-6.246, 5.059, -15.127], [-7.839, 1.44, -15.054], [-10.298, 3.405, -14.886], [-4.347, 0.897, -14.829], [-10.45, 0.749, -14.836], [-4.564, 3.476, -14.738], [-2.67, 2.124, -14.005], [-6.035, 2.0, -13.975], [-8.471, 4.783, -13.939], [-2.755, 4.866, -13.859], [-9.306, 2.025, -13.514], [-11.105, 5.022, -13.042], [-5.828, 2.88, -11.775], [-3.792, 4.205, -11.681], [-2.071, 2.628, -11.636], [-7.76, 4.26, -11.63], [-9.486, 2.716, -11.292], [-0.027, 3.84, -11.235], [-5.757, 1.467, -9.774], [-1.934, 1.331, -9.661], [-3.881, 5.475, -9.692], [-7.634, 5.504, -9.64], [-9.615, 1.285, -9.503], [-0.028, 5.423, -9.498], [-5.762, 2.716, -7.756], [-1.95, 2.732, -7.729], [-9.612, 2.74, -7.65], [-3.866, 4.109, -7.749], [-7.673, 4.091, -7.733], [-0.005, 4.065, -7.61], [-0.008, 0.026, -5.74], [-1.943, 1.369, -5.795], [-7.685, -0.006, -5.787], [-9.618, 1.352, -5.758], [-3.859, -0.007, -5.789], [-5.773, 1.369, -5.807], [-9.634, 2.725, -3.854], [0.0, 4.088, -3.854], [-5.781, 2.725, -3.854], [-7.708, 4.088, -3.854], [-1.927, 2.725, -3.854], [-3.854, 4.088, -3.854], [-7.708, 0.0, -1.927], [-9.634, 1.362, -1.927], [-3.854, 0.0, -1.927], [-5.781, 1.362, -1.927], [0.0, 0.0, -1.927], [-1.927, 1.362, -1.927], [-5.781, 2.725, 0.0], [-7.708, 4.088, 0.0], [-1.927, 2.725, 0.0], [-3.854, 4.088, 0.0], [-9.634, 2.725, 0.0], [0.0, 4.088, 0.0], [-3.854, 0.0, 1.927], [-5.781, 1.362, 1.927], [0.0, 0.0, 1.927], [-1.927, 1.362, 1.927], [-7.708, 0.0, 1.927], [-9.634, 1.362, 1.927], [-1.927, 2.725, 3.854], [-3.854, 4.088, 3.854], [-9.634, 2.725, 3.854], [0.0, 4.088, 3.854], [-5.781, 2.725, 3.854], [-7.708, 4.088, 3.854], [-0.001, 0.016, 5.754], [-1.941, 1.357, 5.772], [-7.709, -0.003, 5.779], [-9.628, 1.364, 5.793], [-3.86, -0.013, 5.795], [-5.782, 1.355, 5.78], [-11.565, 4.06, 7.634], [-7.697, 4.096, 7.714], [-3.875, 4.082, 7.747], [-5.787, 2.714, 7.702], [-1.944, 2.712, 7.699], [-9.624, 2.736, 7.722], [-11.52, 5.4, 9.541], [-7.734, 5.482, 9.629], [-1.931, 1.262, 9.574], [-3.924, 5.483, 9.677], [-9.645, 1.353, 9.658], [-5.811, 1.44, 9.68], [-11.463, 3.831, 11.298], [-1.966, 2.664, 11.41], [-5.841, 2.993, 11.503], [-7.817, 4.252, 11.615], [-3.755, 4.2, 11.698], [-9.434, 2.588, 11.679], [-0.361, 4.919, 13.182], [-6.046, 1.658, 13.425], [-2.357, 2.084, 13.644], [-4.434, 3.002, 13.813], [-8.672, 4.702, 13.96], [-2.996, 4.899, 14.115], [-8.818, 1.939, 14.155], [-1.158, 0.651, 14.954], [-7.007, 3.167, 14.98], [-1.134, 3.301, 15.013], [-7.028, 0.617, 15.041], [-5.255, 4.576, 15.328], [-10.854, 1.969, 15.328], [-10.831, 4.646, 15.378], [-5.073, 1.927, 15.566], [-1.702, 4.694, 16.698], [-7.526, 4.612, 16.714], [-1.703, 1.959, 16.749], [-7.511, 1.929, 16.792], [-11.36, 0.577, 17.241], [-5.573, 0.533, 17.266], [-11.372, 3.3, 17.292], [-5.686, 3.289, 17.356], [-3.793, 4.626, 17.783], [-9.568, 4.655, 17.817], [-9.582, 1.931, 17.821], [-3.782, 1.929, 17.824], [-6.244, 1.9, 19.103], [-0.448, 1.932, 19.067], [-6.249, 4.661, 19.107], [-0.448, 4.661, 19.063], [-4.392, 0.553, 19.632], [-10.187, 0.565, 19.639], [-4.384, 3.281, 19.635], [-10.17, 3.289, 19.647], [-8.328, 1.922, 20.194], [-2.532, 1.917, 20.157], [-8.33, 4.654, 20.185], [-2.536, 4.641, 20.142], [-4.984, 1.92, 21.449], [-10.759, 1.928, 21.472], [-4.985, 4.646, 21.451], [-10.753, 4.65, 21.484], [-3.126, 0.548, 21.946], [-8.929, 0.562, 21.97], [-3.135, 3.276, 21.956], [-8.926, 3.29, 21.983], [-7.061, 1.944, 22.562], [-1.291, 1.903, 22.529], [-7.075, 4.664, 22.541], [-1.293, 4.624, 22.518]]}, "structure_relaxed_in_r2scan": {"lattice_angstrom": [[0.0, 5.45, 0.0], [-11.561, 0.0, 0.0], [-1.783, 2.525, 41.507]], "species": ["Si", "Si", "Si", "Si", "Fe", "Fe", "Fe", "Fe", "Si", "Si", "Si", "Si", "Si", "Si", "Si", "Fe", "Fe", "Fe", "Fe", "Fe", "P", "P", "Ga", "Ga", "P", "Ga", "Ga", "P", "Ga", "P", "Ga", "P", "P", "P", "Ga", "Ga", "P", "Ga", "Ga", "Ga", "Ga", "P", "P", "P", "Ga", "P", "Ga", "P", "Ga", "P", "Ga", "P", "Ga", "P", "Ga", "P", "Ga", "P", "Ga", "P", "Ga", "P", "Ga", "P", "Ga", "P", "Ga", "P", "Ga", "P", "Ga", "P", "Ga", "P", "Ga", "P", "Ga", "P", "Ga", "P", "Ga", "P", "Ga", "P", "Ga", "P", "P", "P", "P", "Ga", "Ga", "Ga", "Ga", "Ga", "P", "Ga", "P", "P", "P", "Ga", "Ga", "P", "P", "Ga", "Ga", "P", "P", "Fe", "Ga", "Ga", "P", "Fe", "Fe", "Fe", "Fe", "Si", "Si", "Si", "Si", "Si", "Si", "Si", "Si", "Fe", "Fe", "Fe", "Fe", "Si", "Si", "Si", "Si", "Si", "Si", "Si", "Si", "Fe", "Fe", "Fe", "Fe", "Si", "Si", "Si", "Si", "Si", "Si", "Si", "Si", "Fe", "Fe", "Fe", "Fe", "Si", "Si", "Si", "Si"], "cartesian_positions_angstrom": [[-1.994, 4.843, -17.641], [-1.997, 2.117, -17.627], [-7.728, 4.873, -17.582], [-7.709, 2.132, -17.545], [-5.902, 3.541, -17.136], [-5.881, 0.778, -17.123], [-0.199, 3.464, -17.114], [-0.181, 0.741, -17.118], [-9.826, 2.08, -16.626], [-4.1, 2.196, -16.581], [-9.82, 4.851, -16.543], [-4.073, 4.849, -16.554], [-0.669, 4.773, -15.248], [-0.663, 2.133, -15.19], [-6.266, 5.043, -15.162], [-7.854, 1.382, -15.065], [-10.315, 3.41, -14.87], [-4.347, 0.86, -14.816], [-10.461, 0.758, -14.831], [-4.564, 3.483, -14.724], [-2.681, 2.133, -14.015], [-6.049, 1.998, -14.056], [-8.516, 4.784, -13.915], [-2.755, 4.846, -13.865], [-9.294, 2.019, -13.527], [-11.183, 5.049, -13.052], [-5.812, 2.872, -11.805], [-3.785, 4.188, -11.673], [-2.055, 2.61, -11.638], [-7.763, 4.242, -11.628], [-9.493, 2.7, -11.309], [-0.029, 3.827, -11.24], [-5.763, 1.466, -9.785], [-1.945, 1.321, -9.661], [-3.889, 5.467, -9.692], [-7.642, 5.503, -9.649], [-9.626, 1.28, -9.508], [-0.034, 5.415, -9.513], [-5.769, 2.717, -7.766], [-1.951, 2.729, -7.738], [-9.617, 2.737, -7.659], [-3.871, 4.106, -7.749], [-7.678, 4.094, -7.738], [-0.008, 4.063, -7.619], [-0.009, 0.021, -5.747], [-1.944, 1.369, -5.795], [-7.688, -0.008, -5.79], [-9.62, 1.354, -5.759], [-3.86, -0.008, -5.793], [-5.775, 1.371, -5.81], [-9.634, 2.725, -3.854], [0.0, 4.088, -3.854], [-5.781, 2.725, -3.854], [-7.708, 4.088, -3.854], [-1.927, 2.725, -3.854], [-3.854, 4.088, -3.854], [-7.708, 0.0, -1.927], [-9.634, 1.362, -1.927], [-3.854, 0.0, -1.927], [-5.781, 1.362, -1.927], [0.0, 0.0, -1.927], [-1.927, 1.362, -1.927], [-5.781, 2.725, 0.0], [-7.708, 4.088, 0.0], [-1.927, 2.725, 0.0], [-3.854, 4.088, 0.0], [-9.634, 2.725, 0.0], [0.0, 4.088, 0.0], [-3.854, 0.0, 1.927], [-5.781, 1.362, 1.927], [0.0, 0.0, 1.927], [-1.927, 1.362, 1.927], [-7.708, 0.0, 1.927], [-9.634, 1.362, 1.927], [-1.927, 2.725, 3.854], [-3.854, 4.088, 3.854], [-9.634, 2.725, 3.854], [0.0, 4.088, 3.854], [-5.781, 2.725, 3.854], [-7.708, 4.088, 3.854], [0.01, 0.018, 5.756], [-1.931, 1.36, 5.765], [-7.701, -0.002, 5.78], [-9.618, 1.368, 5.791], [-3.852, -0.011, 5.795], [-5.774, 1.356, 5.773], [-11.546, 4.069, 7.638], [-7.679, 4.099, 7.711], [-3.861, 4.093, 7.747], [-5.771, 2.719, 7.692], [-1.926, 2.726, 7.682], [-9.606, 2.741, 7.723], [-11.496, 5.406, 9.548], [-7.706, 5.471, 9.635], [-1.902, 1.273, 9.54], [-3.895, 5.5, 9.678], [-9.611, 1.346, 9.644], [-5.794, 1.447, 9.662], [-11.431, 3.826, 11.296], [-1.941, 2.666, 11.378], [-5.817, 2.97, 11.52], [-7.802, 4.252, 11.629], [-3.733, 4.206, 11.664], [-9.406, 2.557, 11.676], [-0.286, 4.903, 13.206], [-5.939, 1.69, 13.439], [-2.294, 2.023, 13.594], [-4.275, 3.009, 13.998], [-8.624, 4.68, 14.009], [-2.974, 4.972, 13.985], [-8.796, 1.952, 14.187], [-1.134, 0.649, 14.96], [-6.984, 3.157, 15.024], [-1.247, 3.307, 15.011], [-7.011, 0.622, 15.064], [-5.231, 4.575, 15.414], [-10.885, 1.999, 15.326], [-10.853, 4.634, 15.414], [-5.078, 1.923, 15.636], [-1.743, 4.721, 16.702], [-7.544, 4.618, 16.727], [-1.743, 1.942, 16.759], [-7.533, 1.913, 16.805], [-11.384, 0.575, 17.259], [-5.572, 0.522, 17.308], [-11.414, 3.298, 17.296], [-5.719, 3.276, 17.422], [-3.807, 4.614, 17.841], [-9.592, 4.656, 17.845], [-9.607, 1.931, 17.847], [-3.807, 1.933, 17.88], [-6.283, 1.891, 19.15], [-0.487, 1.933, 19.101], [-6.289, 4.66, 19.148], [-0.481, 4.658, 19.095], [-4.425, 0.556, 19.686], [-10.224, 0.563, 19.68], [-4.414, 3.285, 19.7], [-10.2, 3.286, 19.674], [-8.364, 1.925, 20.235], [-2.56, 1.922, 20.22], [-8.367, 4.654, 20.231], [-2.562, 4.643, 20.208], [-5.019, 1.918, 21.517], [-10.797, 1.928, 21.521], [-5.02, 4.649, 21.515], [-10.788, 4.649, 21.538], [-3.157, 0.554, 22.017], [-8.949, 0.561, 22.028], [-3.173, 3.283, 22.033], [-8.972, 3.29, 22.044], [-7.104, 1.946, 22.619], [-1.323, 1.91, 22.605], [-7.113, 4.664, 22.6], [-1.32, 4.637, 22.599]]}}], "notes_on_the_results": {"notes": ["the search could add or remove atoms at the chemical potentials given, as if from a reservoir, and the interface energy includes what that gained; had the two crystals been their only source, with pure elements left over, the same cells would give 2.24 J/m², or less if those elements reacted in turn"]}, "run_times": ["structure search with the learned potential PET-MAD, 7 runs (100 to 244 atoms): 544 to 1,068 s each on 16 vCPUs (AMD EPYC, Intel Xeon).", "r²SCAN relaxation in our DFT code, 4 runs (122 to 244 atoms): 99 to 1,000 s each on 16 vCPUs (AMD EPYC, Intel Xeon).", "r²SCAN single point in our DFT code (244 atoms): 1,503 s on 60 vCPUs (AMD EPYC).", "r²SCAN single point in our DFT code, 3 runs (122 to 202 atoms): 118 to 557 s each on 16 vCPUs (AMD EPYC, Intel Xeon)."]}